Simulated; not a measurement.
{"material": "amorphous Tb₀.₈B₀.₂O₁.₅ on 4H-SiC", "family": "amorphous insulators on GaN and silicon carbide", "design": {"channel": "4H-SiC", "host": "Tb", "guest": "B", "share": 0.2, "nitrogen": 0}, "what": "one periodic stack of amorphous Tb₀.₈B₀.₂O₁.₅ and 4H-SiC(0001), with two interfaces", "formula": "Tb32B8C120H24O72Si120", "method": "Quenched from the melt with the learned potential PET-MAD, and partly relaxed in r²SCAN (our DFT code) with the channel's inner planes held. The barriers use this stack's line-up, HSE06 edges for the channel, and dielectric-dependent PBE0 edges for the vibrating glass. The channel is two mirrored halves, whose backs are capped with hydrogen and face each other across a gap.", "check_against_measurements": {"summary": "Barriers for holes were compared with 18 photoemission values from three groups, mostly of simple oxides on GaN. A change of insulator within one group's values was 0.63 eV off, against 1.03 eV for predicting no change, but among the metal oxides alone it was hardly better than predicting no change. Barriers for electrons failed the same check (1.6 eV off, no better than no change), and oxynitrides, the interface's own dipole and the other properties are unchecked.", "properties": {"barrier for holes": {"bar": "missed, with an error in a change of 0.63 eV, where 0.5 was allowed and predicting no change gives 1.03", "least_change_taken_as_resolved": "0.65 eV"}}, "failed": {"barrier for electrons": "an error in a change of 1.63 eV, against a bar of 0.50 and 1.60 for predicting no change"}}, "known_limit": "Against 12 measured cases on GaN and SiC, ten of this method's conduction edges were within about 0.8 eV, as often high as low. MgO's was about 3 eV too low, and that of an oxide of Al and Ti 1.5 eV too high. So a change in the barrier for electrons between insulators was no better than predicting none. Where our DFT code holds a lanthanide's 4f shell in the core, it uses pslibrary's PAW files with an added f projector. That projector was set by agreement with VASP, so a repeat in VASP isn't wholly independent.", "caveats": ["The learned potential treated Tb as Y. DFT has Tb with its 4f shell in the core, so the edges leave out any 4f levels.", "By our own rule, a cell is partly crystallised if its cations' strongest Bragg peak is over half a perfect crystal's. Glassy ones have 0.15 to 0.4 of it, and some lie between.", "The hybrid's gaps of these glasses can miss those of real films by about 2 eV either way. Silica's is 9.9 eV against a measured 8.9 (Afanas'ev and Stesmans, 2000), and MgO's barriers on GaN are 2.3 eV for holes and 0.1 for electrons, against a measured 1.2 and 2.8 (Supardan and colleagues, 2019)."], "quench_ps": 13.8, "partly_crystallised": false, "strongest_bragg_peak_of_the_cations": 0.234, "barriers_ev": {"electrons": 0.268, "holes": 2.488}, "r2scan_gap_at_one_k_point_ev": 1.138, "largest_force_left_ev_angstrom": 0.146, "structure_from_learned_potential": {"lattice_angstrom": [[9.228, 5.328, 0.0], [-9.228, 5.328, 0.0], [0.0, 0.0, 45.258]], "sites_fractional": [["Si", 0.0075, 0.5105, 0.6038], ["Si", 0.1724, 0.8449, 0.6055], ["Si", 0.0022, 0.0036, 0.606], ["Si", 0.1731, 0.336, 0.6066], ["Si", 0.3337, 0.675, 0.6051], ["Si", 0.3415, 0.1718, 0.6062], ["Si", 0.5072, 0.5056, 0.607], ["Si", 0.6656, 0.8328, 0.6059], ["Si", 0.5059, 0.0054, 0.6074], ["Si", 0.6737, 0.3418, 0.6061], ["Si", 0.8424, 0.6762, 0.6058], ["Si", 0.8378, 0.1739, 0.6065], ["C", 0.171, 0.6766, 0.5904], ["C", 0.3412, 0.0071, 0.5919], ["C", 0.1717, 0.1695, 0.5925], ["C", 0.3381, 0.5055, 0.5932], ["C", 0.5031, 0.8384, 0.5919], ["C", 0.5052, 0.3391, 0.5923], ["C", 0.6712, 0.6702, 0.5919], ["C", 0.8342, 0.0035, 0.5929], ["C", 0.6715, 0.173, 0.5926], ["C", 0.8377, 0.5063, 0.5915], ["C", 0.0048, 0.841, 0.5912], ["C", 0.006, 0.3382, 0.5923], ["Si", 0.1675, 0.6687, 0.5495], ["Si", 0.3349, 0.0012, 0.5502], ["Si", 0.1675, 0.1669, 0.5503], ["Si", 0.3342, 0.5008, 0.5506], ["Si", 0.5004, 0.8345, 0.5502], ["Si", 0.5008, 0.3343, 0.5503], ["Si", 0.6672, 0.667, 0.5502], ["Si", 0.8332, 0.0004, 0.5505], ["Si", 0.6673, 0.1677, 0.5505], ["Si", 0.8336, 0.5009, 0.5499], ["Si", 0.0007, 0.8346, 0.5499], ["Si", 0.001, 0.3337, 0.5502], ["C", 0.1667, 0.5, 0.5361], ["C", 0.3333, 0.8333, 0.5361], ["C", 0.1667, 1.0, 0.5361], ["C", 0.3333, 0.3333, 0.5361], ["C", 0.5, 0.6667, 0.5361], ["C", 0.5, 0.1667, 0.5361], ["C", 0.6667, 0.5, 0.5361], ["C", 0.8333, 0.8333, 0.5361], ["C", 0.6667, 1.0, 0.5361], ["C", 0.8333, 0.3333, 0.5361], ["C", 0.0, 0.6667, 0.5361], ["C", 0.0, 0.1667, 0.5361], ["Si", 0.1667, 0.5, 0.4942], ["Si", 0.3333, 0.8333, 0.4942], ["Si", 0.1667, 1.0, 0.4942], ["Si", 0.3333, 0.3333, 0.4942], ["Si", 0.5, 0.6667, 0.4942], ["Si", 0.5, 0.1667, 0.4942], ["Si", 0.6667, 0.5, 0.4942], ["Si", 0.8333, 0.8333, 0.4942], ["Si", 0.6667, 1.0, 0.4942], ["Si", 0.8333, 0.3333, 0.4942], ["Si", 0.0, 0.6667, 0.4942], ["Si", 0.0, 0.1667, 0.4942], ["C", 0.1667, 0.6667, 0.4803], ["C", 0.3333, 0.0, 0.4803], ["C", 0.1667, 0.1667, 0.4803], ["C", 0.3333, 0.5, 0.4803], ["C", 0.5, 0.8333, 0.4803], ["C", 0.5, 0.3333, 0.4803], ["C", 0.6667, 0.6667, 0.4803], ["C", 0.8333, 0.0, 0.4803], ["C", 0.6667, 0.1667, 0.4803], ["C", 0.8333, 0.5, 0.4803], ["C", 0.0, 0.8333, 0.4803], ["C", 0.0, 0.3333, 0.4803], ["Si", 0.1667, 0.6667, 0.4386], ["Si", 0.3333, 0.0, 0.4386], ["Si", 0.1667, 0.1667, 0.4386], ["Si", 0.3333, 0.5, 0.4386], ["Si", 0.5, 0.8333, 0.4386], ["Si", 0.5, 0.3333, 0.4386], ["Si", 0.6667, 0.6667, 0.4386], ["Si", 0.8333, 0.0, 0.4386], ["Si", 0.6667, 0.1667, 0.4386], ["Si", 0.8333, 0.5, 0.4386], ["Si", 0.0, 0.8333, 0.4386], ["Si", 0.0, 0.3333, 0.4386], ["C", 1.0, 0.5, 0.4248], ["C", 0.1667, 0.8333, 0.4248], ["C", 0.0, 0.0, 0.4248], ["C", 0.1667, 0.3333, 0.4248], ["C", 0.3333, 0.6667, 0.4248], ["C", 0.3333, 0.1667, 0.4248], ["C", 0.5, 0.5, 0.4248], ["C", 0.6667, 0.8333, 0.4248], ["C", 0.5, 1.0, 0.4248], ["C", 0.6667, 0.3333, 0.4248], ["C", 0.8333, 0.6667, 0.4248], ["C", 0.8333, 0.1667, 0.4248], ["Si", 1.0, 0.5, 0.383], ["Si", 0.1667, 0.8333, 0.383], ["Si", 0.0, 0.0, 0.383], ["Si", 0.1667, 0.3333, 0.383], ["Si", 0.3333, 0.6667, 0.383], ["Si", 0.3333, 0.1667, 0.383], ["Si", 0.5, 0.5, 0.383], ["Si", 0.6667, 0.8333, 0.383], ["Si", 0.5, 1.0, 0.383], ["Si", 0.6667, 0.3333, 0.383], ["Si", 0.8333, 0.6667, 0.383], ["Si", 0.8333, 0.1667, 0.383], ["C", 0.1667, 0.6667, 0.369], ["C", 0.3333, 0.0, 0.369], ["C", 0.1667, 0.1667, 0.369], ["C", 0.3333, 0.5, 0.369], ["C", 0.5, 0.8333, 0.369], ["C", 0.5, 0.3333, 0.369], ["C", 0.6667, 0.6667, 0.369], ["C", 0.8333, 0.0, 0.369], ["C", 0.6667, 0.1667, 0.369], ["C", 0.8333, 0.5, 0.369], ["C", 0.0, 0.8333, 0.369], ["C", 0.0, 0.3333, 0.369], ["H", 0.1667, 0.6667, 0.3454], ["H", 0.3333, 0.0, 0.3454], ["H", 0.1667, 0.1667, 0.3454], ["H", 0.3333, 0.5, 0.3454], ["H", 0.5, 0.8333, 0.3454], ["H", 0.5, 0.3333, 0.3454], ["H", 0.6667, 0.6667, 0.3454], ["H", 0.8333, 0.0, 0.3454], ["H", 0.6667, 0.1667, 0.3454], ["H", 0.8333, 0.5, 0.3454], ["H", 0.0, 0.8333, 0.3454], ["H", 0.0, 0.3333, 0.3454], ["Si", 0.9935, 0.4991, 0.0001], ["Si", 0.1649, 0.8314, 0.004], ["Si", 0.9978, 1.0, 0.9998], ["Si", 0.1605, 0.33, 0.9983], ["Si", 0.3281, 0.6622, 0.999], ["Si", 0.3295, 0.1629, 0.9993], ["Si", 0.4971, 0.4971, 0.9987], ["Si", 0.6642, 0.83, 0.0], ["Si", 0.495, 0.9922, 0.999], ["Si", 0.6627, 0.3275, 0.9989], ["Si", 0.827, 0.6618, 0.0014], ["Si", 0.8284, 0.163, 0.9982], ["C", 0.1636, 0.6637, 0.0144], ["C", 0.3319, 0.9981, 0.0142], ["C", 0.1638, 0.1658, 0.0136], ["C", 0.3291, 0.496, 0.0129], ["C", 0.4952, 0.8279, 0.0139], ["C", 0.4975, 0.3306, 0.0132], ["C", 0.6621, 0.6628, 0.0145], ["C", 0.8314, 0.999, 0.0137], ["C", 0.6622, 0.1615, 0.0132], ["C", 0.8273, 0.4955, 0.0145], ["C", 0.9964, 0.8316, 0.0141], ["C", 0.9952, 0.331, 0.013], ["Si", 0.1666, 0.6661, 0.056], ["Si", 0.3337, 0.0, 0.0559], ["Si", 0.1663, 0.1673, 0.0552], ["Si", 0.3328, 0.4992, 0.0549], ["Si", 0.4992, 0.8323, 0.0553], ["Si", 0.4998, 0.3333, 0.055], ["Si", 0.6652, 0.6656, 0.0556], ["Si", 0.8331, 0.0005, 0.0552], ["Si", 0.6662, 0.1658, 0.055], ["Si", 0.8316, 0.4984, 0.0557], ["Si", 0.9995, 0.8333, 0.0561], ["Si", 0.999, 0.3324, 0.0549], ["C", 0.1667, 0.5, 0.0694], ["C", 0.3333, 0.8333, 0.0694], ["C", 0.1667, 1.0, 0.0694], ["C", 0.3333, 0.3333, 0.0694], ["C", 0.5, 0.6667, 0.0694], ["C", 0.5, 0.1667, 0.0694], ["C", 0.6667, 0.5, 0.0694], ["C", 0.8333, 0.8333, 0.0694], ["C", 0.6667, 1.0, 0.0694], ["C", 0.8333, 0.3333, 0.0694], ["C", 0.0, 0.6667, 0.0694], ["C", 0.0, 0.1667, 0.0694], ["Si", 0.1667, 0.5, 0.1113], ["Si", 0.3333, 0.8333, 0.1113], ["Si", 0.1667, 1.0, 0.1113], ["Si", 0.3333, 0.3333, 0.1113], ["Si", 0.5, 0.6667, 0.1113], ["Si", 0.5, 0.1667, 0.1113], ["Si", 0.6667, 0.5, 0.1113], ["Si", 0.8333, 0.8333, 0.1113], ["Si", 0.6667, 1.0, 0.1113], ["Si", 0.8333, 0.3333, 0.1113], ["Si", 0.0, 0.6667, 0.1113], ["Si", 0.0, 0.1667, 0.1113], ["C", 0.1667, 0.6667, 0.1252], ["C", 0.3333, 0.0, 0.1252], ["C", 0.1667, 0.1667, 0.1252], ["C", 0.3333, 0.5, 0.1252], ["C", 0.5, 0.8333, 0.1252], ["C", 0.5, 0.3333, 0.1252], ["C", 0.6667, 0.6667, 0.1252], ["C", 0.8333, 0.0, 0.1252], ["C", 0.6667, 0.1667, 0.1252], ["C", 0.8333, 0.5, 0.1252], ["C", 0.0, 0.8333, 0.1252], ["C", 0.0, 0.3333, 0.1252], ["Si", 0.1667, 0.6667, 0.1669], ["Si", 0.3333, 0.0, 0.1669], ["Si", 0.1667, 0.1667, 0.1669], ["Si", 0.3333, 0.5, 0.1669], ["Si", 0.5, 0.8333, 0.1669], ["Si", 0.5, 0.3333, 0.1669], ["Si", 0.6667, 0.6667, 0.1669], ["Si", 0.8333, 0.0, 0.1669], ["Si", 0.6667, 0.1667, 0.1669], ["Si", 0.8333, 0.5, 0.1669], ["Si", 0.0, 0.8333, 0.1669], ["Si", 0.0, 0.3333, 0.1669], ["C", 1.0, 0.5, 0.1807], ["C", 0.1667, 0.8333, 0.1807], ["C", 0.0, 0.0, 0.1807], ["C", 0.1667, 0.3333, 0.1807], ["C", 0.3333, 0.6667, 0.1807], ["C", 0.3333, 0.1667, 0.1807], ["C", 0.5, 0.5, 0.1807], ["C", 0.6667, 0.8333, 0.1807], ["C", 0.5, 1.0, 0.1807], ["C", 0.6667, 0.3333, 0.1807], ["C", 0.8333, 0.6667, 0.1807], ["C", 0.8333, 0.1667, 0.1807], ["Si", 1.0, 0.5, 0.2225], ["Si", 0.1667, 0.8333, 0.2225], ["Si", 0.0, 0.0, 0.2225], ["Si", 0.1667, 0.3333, 0.2225], ["Si", 0.3333, 0.6667, 0.2225], ["Si", 0.3333, 0.1667, 0.2225], ["Si", 0.5, 0.5, 0.2225], ["Si", 0.6667, 0.8333, 0.2225], ["Si", 0.5, 1.0, 0.2225], ["Si", 0.6667, 0.3333, 0.2225], ["Si", 0.8333, 0.6667, 0.2225], ["Si", 0.8333, 0.1667, 0.2225], ["C", 0.1667, 0.6667, 0.2365], ["C", 0.3333, 0.0, 0.2365], ["C", 0.1667, 0.1667, 0.2365], ["C", 0.3333, 0.5, 0.2365], ["C", 0.5, 0.8333, 0.2365], ["C", 0.5, 0.3333, 0.2365], ["C", 0.6667, 0.6667, 0.2365], ["C", 0.8333, 0.0, 0.2365], ["C", 0.6667, 0.1667, 0.2365], ["C", 0.8333, 0.5, 0.2365], ["C", 0.0, 0.8333, 0.2365], ["C", 0.0, 0.3333, 0.2365], ["H", 0.1667, 0.6667, 0.2601], ["H", 0.3333, 0.0, 0.2601], ["H", 0.1667, 0.1667, 0.2601], ["H", 0.3333, 0.5, 0.2601], ["H", 0.5, 0.8333, 0.2601], ["H", 0.5, 0.3333, 0.2601], ["H", 0.6667, 0.6667, 0.2601], ["H", 0.8333, 0.0, 0.2601], ["H", 0.6667, 0.1667, 0.2601], ["H", 0.8333, 0.5, 0.2601], ["H", 0.0, 0.8333, 0.2601], ["H", 0.0, 0.3333, 0.2601], ["O", 0.4778, 0.7538, 0.8559], ["Tb", 0.557, 0.3681, 0.8597], ["Tb", 0.1913, 0.3489, 0.87], ["O", 0.9207, 0.6099, 0.9103], ["Tb", 0.1187, 0.485, 0.932], ["O", 0.8297, 0.664, 0.9657], ["O", 0.4985, 0.4971, 0.9623], ["Tb", 0.3063, 0.9646, 0.7303], ["O", 0.654, 0.8209, 0.6424], ["O", 0.5371, 0.0496, 0.7131], ["O", 0.4105, 0.3491, 0.7797], ["O", 0.3425, 0.1665, 0.7077], ["B", 0.2815, 0.3618, 0.7752], ["Tb", 0.0271, 0.3736, 0.6699], ["Tb", 0.0957, 0.9721, 0.8706], ["O", 0.6139, 0.8758, 0.7017], ["O", 0.7011, 0.3618, 0.7715], ["Tb", 0.31, 0.1488, 0.8079], ["O", 0.8016, 0.4692, 0.8684], ["O", 0.1758, 0.3246, 0.6432], ["O", 0.8258, 0.1071, 0.7685], ["O", 0.9988, 0.9939, 0.9639], ["Tb", 0.5226, 0.6821, 0.8057], ["Tb", 0.3249, 0.3013, 0.9319], ["O", 0.2392, 0.5314, 0.6931], ["O", 0.2256, 0.5766, 0.8496], ["O", 0.9138, 0.9161, 0.7066], ["Tb", 0.0225, 0.2345, 0.7432], ["O", 0.515, 0.0152, 0.6435], ["O", 0.3626, 0.8081, 0.7069], ["O", 0.8627, 0.695, 0.7267], ["Tb", 0.6342, 0.1303, 0.9329], ["O", 0.7305, 0.0785, 0.8311], ["O", 0.3044, 0.7449, 0.8908], ["O", 0.1009, 0.8509, 0.7065], ["Tb", 0.7171, 0.5389, 0.6726], ["O", 0.9764, 0.3026, 0.9002], ["O", 0.9956, 0.5147, 0.965], ["O", 0.5106, 0.3309, 0.9063], ["O", 0.0033, 0.1891, 0.696], ["B", 0.2584, 0.8485, 0.8874], ["O", 0.8383, 0.3614, 0.8124], ["O", 0.5244, 0.1841, 0.8277], ["O", 0.6463, 0.6142, 0.837], ["O", 0.0939, 0.9659, 0.8156], ["O", 0.4659, 0.8819, 0.8028], ["Tb", 0.6906, 0.504, 0.9317], ["B", 0.3352, 0.6868, 0.8646], ["O", 0.3136, 0.6514, 0.9631], ["Tb", 0.6541, 0.1394, 0.7906], ["O", 0.6223, 0.6337, 0.9076], ["Tb", 0.0922, 0.4839, 0.8067], ["Tb", 0.7077, 0.7873, 0.739], ["O", 0.3034, 0.4882, 0.9089], ["O", 0.1761, 0.8608, 0.6411], ["O", 0.3514, 0.177, 0.643], ["Tb", 0.929, 0.071, 0.8099], ["Tb", 0.8386, 0.2804, 0.8614], ["O", 0.486, 0.9815, 0.9635], ["Tb", 0.8145, 0.9932, 0.6697], ["B", 0.3707, 0.8854, 0.7832], ["O", 0.1459, 0.2213, 0.7829], ["Tb", 0.4589, 0.6445, 0.6716], ["O", 0.5004, 0.6942, 0.7577], ["Tb", 0.8711, 0.4946, 0.7356], ["B", 0.9014, 0.6034, 0.88], ["O", 0.1514, 0.3267, 0.9619], ["Tb", 0.175, 0.1463, 0.6719], ["Tb", 0.4809, 0.3784, 0.7323], ["O", 0.6625, 0.8252, 0.9649], ["O", 0.658, 0.3692, 0.7076], ["Tb", 0.161, 0.7059, 0.6712], ["O", 0.6742, 0.3512, 0.6429], ["O", 0.8452, 0.1805, 0.6433], ["O", 0.6321, 0.1689, 0.8847], ["O", 0.2866, 0.9225, 0.8613], ["O", 0.9044, 0.5825, 0.7889], ["O", 0.0285, 0.2912, 0.8344], ["Tb", 0.9245, 0.0802, 0.9262], ["O", 0.9704, 0.7205, 0.8618], ["O", 0.2898, 0.4885, 0.7914], ["Tb", 0.0171, 0.8176, 0.9394], ["O", 0.1424, 0.1646, 0.9006], ["O", 0.3967, 0.0273, 0.7757], ["O", 0.5756, 0.5836, 0.7063], ["O", 0.3234, 0.1542, 0.9642], ["Tb", 0.8814, 0.7444, 0.8176], ["Tb", 0.7121, 0.8031, 0.8768], ["O", 0.0403, 0.4433, 0.7562], ["O", 0.2706, 0.381, 0.7424], ["O", 0.997, 0.0073, 0.6427], ["O", 0.8537, 0.6863, 0.6415], ["O", 0.3203, 0.2676, 0.848], ["O", 0.8225, 0.1582, 0.9618], ["O", 0.763, 0.8142, 0.7875], ["O", 0.6768, 0.9497, 0.9083], ["O", 0.8893, 0.9326, 0.8481], ["O", 0.9207, 0.8893, 0.9063], ["B", 0.962, 0.8208, 0.7124], ["O", 0.2622, 0.7738, 0.7679], ["Tb", 0.2817, 0.5975, 0.7401], ["Tb", 0.5257, 0.1776, 0.6726], ["Tb", 0.5197, 0.9977, 0.8535], ["O", 0.1977, 0.8826, 0.9095], ["O", 0.5197, 0.5122, 0.6438], ["O", 0.326, 0.6851, 0.6411], ["Tb", 0.5014, 0.7116, 0.9326], ["B", 0.8077, 0.4377, 0.7923], ["B", 0.5102, 0.9137, 0.7066], ["O", 0.0214, 0.5259, 0.6393], ["O", 0.9711, 0.5247, 0.6948], ["O", 0.6649, 0.3221, 0.9627]]}, "structure_after_r2scan": {"lattice_angstrom": [[9.228, 5.328, 0.0], [-9.228, 5.328, 0.0], [0.0, 0.0, 45.258]], "sites_fractional": [["Si", 0.0063, 0.509, 0.6037], ["Si", 0.1709, 0.8421, 0.6053], ["Si", 0.001, 0.0013, 0.6056], ["Si", 0.1719, 0.3353, 0.6062], ["Si", 0.3327, 0.673, 0.6051], ["Si", 0.3401, 0.1696, 0.6053], ["Si", 0.5067, 0.5027, 0.6063], ["Si", 0.6634, 0.8301, 0.6052], ["Si", 0.5036, 0.0025, 0.6068], ["Si", 0.6725, 0.3391, 0.6054], ["Si", 0.8408, 0.6753, 0.6053], ["Si", 0.8355, 0.1706, 0.6064], ["C", 0.17, 0.6743, 0.5904], ["C", 0.3392, 0.0045, 0.5915], ["C", 0.1703, 0.1684, 0.5923], ["C", 0.3375, 0.504, 0.5931], ["C", 0.5015, 0.8363, 0.5916], ["C", 0.5043, 0.3367, 0.5918], ["C", 0.6699, 0.6685, 0.5914], ["C", 0.833, 0.0013, 0.5928], ["C", 0.6702, 0.1705, 0.5924], ["C", 0.8369, 0.5049, 0.5915], ["C", 0.0042, 0.8394, 0.5909], ["C", 0.0041, 0.3365, 0.5924], ["Si", 0.1674, 0.6684, 0.5495], ["Si", 0.3345, 0.0006, 0.5501], ["Si", 0.1672, 0.1665, 0.5502], ["Si", 0.3341, 0.5006, 0.5505], ["Si", 0.5, 0.8339, 0.55], ["Si", 0.5007, 0.3339, 0.55], ["Si", 0.6669, 0.6666, 0.55], ["Si", 0.8329, 0.9999, 0.5504], ["Si", 0.6671, 0.1671, 0.5503], ["Si", 0.8335, 0.5007, 0.5499], ["Si", 0.0007, 0.8344, 0.5498], ["Si", 0.0006, 0.3335, 0.5503], ["C", 0.1667, 0.5, 0.5361], ["C", 0.3333, 0.8333, 0.5361], ["C", 0.1667, 1.0, 0.5361], ["C", 0.3333, 0.3333, 0.5361], ["C", 0.5, 0.6667, 0.5361], ["C", 0.5, 0.1667, 0.5361], ["C", 0.6667, 0.5, 0.5361], ["C", 0.8333, 0.8333, 0.5361], ["C", 0.6667, 1.0, 0.5361], ["C", 0.8333, 0.3333, 0.5361], ["C", 0.0, 0.6667, 0.5361], ["C", 0.0, 0.1667, 0.5361], ["Si", 0.1667, 0.5, 0.4942], ["Si", 0.3333, 0.8333, 0.4942], ["Si", 0.1667, 1.0, 0.4942], ["Si", 0.3333, 0.3333, 0.4942], ["Si", 0.5, 0.6667, 0.4942], ["Si", 0.5, 0.1667, 0.4942], ["Si", 0.6667, 0.5, 0.4942], ["Si", 0.8333, 0.8333, 0.4942], ["Si", 0.6667, 1.0, 0.4942], ["Si", 0.8333, 0.3333, 0.4942], ["Si", 0.0, 0.6667, 0.4942], ["Si", 0.0, 0.1667, 0.4942], ["C", 0.1667, 0.6667, 0.4803], ["C", 0.3333, 0.0, 0.4803], ["C", 0.1667, 0.1667, 0.4803], ["C", 0.3333, 0.5, 0.4803], ["C", 0.5, 0.8333, 0.4803], ["C", 0.5, 0.3333, 0.4803], ["C", 0.6667, 0.6667, 0.4803], ["C", 0.8333, 0.0, 0.4803], ["C", 0.6667, 0.1667, 0.4803], ["C", 0.8333, 0.5, 0.4803], ["C", 0.0, 0.8333, 0.4803], ["C", 0.0, 0.3333, 0.4803], ["Si", 0.1667, 0.6667, 0.4386], ["Si", 0.3333, 0.0, 0.4386], ["Si", 0.1667, 0.1667, 0.4386], ["Si", 0.3333, 0.5, 0.4386], ["Si", 0.5, 0.8333, 0.4386], ["Si", 0.5, 0.3333, 0.4386], ["Si", 0.6667, 0.6667, 0.4386], ["Si", 0.8333, 0.0, 0.4386], ["Si", 0.6667, 0.1667, 0.4386], ["Si", 0.8333, 0.5, 0.4386], ["Si", 0.0, 0.8333, 0.4386], ["Si", 0.0, 0.3333, 0.4386], ["C", 1.0, 0.5, 0.4248], ["C", 0.1667, 0.8333, 0.4248], ["C", 0.0, 0.0, 0.4248], ["C", 0.1667, 0.3333, 0.4248], ["C", 0.3333, 0.6667, 0.4248], ["C", 0.3333, 0.1667, 0.4248], ["C", 0.5, 0.5, 0.4248], ["C", 0.6667, 0.8333, 0.4248], ["C", 0.5, 1.0, 0.4248], ["C", 0.6667, 0.3333, 0.4248], ["C", 0.8333, 0.6667, 0.4248], ["C", 0.8333, 0.1667, 0.4248], ["Si", 1.0, 0.5, 0.383], ["Si", 0.1667, 0.8333, 0.383], ["Si", 0.0, 0.0, 0.383], ["Si", 0.1667, 0.3333, 0.383], ["Si", 0.3333, 0.6667, 0.383], ["Si", 0.3333, 0.1667, 0.383], ["Si", 0.5, 0.5, 0.383], ["Si", 0.6667, 0.8333, 0.383], ["Si", 0.5, 1.0, 0.383], ["Si", 0.6667, 0.3333, 0.383], ["Si", 0.8333, 0.6667, 0.383], ["Si", 0.8333, 0.1667, 0.383], ["C", 0.1667, 0.6667, 0.369], ["C", 0.3333, 0.0, 0.369], ["C", 0.1667, 0.1667, 0.369], ["C", 0.3333, 0.5, 0.369], ["C", 0.5, 0.8333, 0.369], ["C", 0.5, 0.3333, 0.369], ["C", 0.6667, 0.6667, 0.369], ["C", 0.8333, 0.0, 0.369], ["C", 0.6667, 0.1667, 0.369], ["C", 0.8333, 0.5, 0.369], ["C", 0.0, 0.8333, 0.369], ["C", 0.0, 0.3333, 0.369], ["H", 0.1667, 0.6667, 0.3454], ["H", 0.3333, 0.0, 0.3454], ["H", 0.1667, 0.1667, 0.3454], ["H", 0.3333, 0.5, 0.3454], ["H", 0.5, 0.8333, 0.3454], ["H", 0.5, 0.3333, 0.3454], ["H", 0.6667, 0.6667, 0.3454], ["H", 0.8333, 0.0, 0.3454], ["H", 0.6667, 0.1667, 0.3454], ["H", 0.8333, 0.5, 0.3454], ["H", 0.0, 0.8333, 0.3454], ["H", 0.0, 0.3333, 0.3454], ["Si", 0.9938, 0.5018, 0.9998], ["Si", 0.1659, 0.8302, 0.0094], ["Si", 0.9976, 0.9983, 0.9988], ["Si", 0.1606, 0.3278, 0.9993], ["Si", 0.3277, 0.6594, 0.9986], ["Si", 0.3293, 0.1611, 0.0001], ["Si", 0.4945, 0.4946, 0.9991], ["Si", 0.6641, 0.8296, 0.998], ["Si", 0.4941, 0.9898, 0.9989], ["Si", 0.6624, 0.3276, 0.0005], ["Si", 0.8247, 0.6591, 0.0016], ["Si", 0.827, 0.1631, 0.9969], ["C", 0.1646, 0.663, 0.0147], ["C", 0.3324, 0.997, 0.0147], ["C", 0.1629, 0.1628, 0.0136], ["C", 0.3281, 0.4945, 0.0133], ["C", 0.4957, 0.8262, 0.013], ["C", 0.4962, 0.3293, 0.0137], ["C", 0.661, 0.6631, 0.0138], ["C", 0.8309, 0.9982, 0.0123], ["C", 0.6613, 0.1599, 0.013], ["C", 0.8277, 0.4954, 0.0148], ["C", 0.9966, 0.8298, 0.0136], ["C", 0.9944, 0.3315, 0.0122], ["Si", 0.1669, 0.6654, 0.0567], ["Si", 0.3344, 0.0004, 0.0567], ["Si", 0.1658, 0.1667, 0.0553], ["Si", 0.333, 0.4991, 0.0551], ["Si", 0.4998, 0.8318, 0.0548], ["Si", 0.4993, 0.3332, 0.0553], ["Si", 0.6646, 0.6655, 0.0553], ["Si", 0.8328, 0.0005, 0.0546], ["Si", 0.6662, 0.165, 0.0549], ["Si", 0.8316, 0.4982, 0.0559], ["Si", 0.999, 0.8331, 0.0566], ["Si", 0.9982, 0.3324, 0.0547], ["C", 0.1667, 0.5, 0.0694], ["C", 0.3333, 0.8333, 0.0694], ["C", 0.1667, 1.0, 0.0694], ["C", 0.3333, 0.3333, 0.0694], ["C", 0.5, 0.6667, 0.0694], ["C", 0.5, 0.1667, 0.0694], ["C", 0.6667, 0.5, 0.0694], ["C", 0.8333, 0.8333, 0.0694], ["C", 0.6667, 1.0, 0.0694], ["C", 0.8333, 0.3333, 0.0694], ["C", 0.0, 0.6667, 0.0694], ["C", 0.0, 0.1667, 0.0694], ["Si", 0.1667, 0.5, 0.1113], ["Si", 0.3333, 0.8333, 0.1113], ["Si", 0.1667, 1.0, 0.1113], ["Si", 0.3333, 0.3333, 0.1113], ["Si", 0.5, 0.6667, 0.1113], ["Si", 0.5, 0.1667, 0.1113], ["Si", 0.6667, 0.5, 0.1113], ["Si", 0.8333, 0.8333, 0.1113], ["Si", 0.6667, 1.0, 0.1113], ["Si", 0.8333, 0.3333, 0.1113], ["Si", 0.0, 0.6667, 0.1113], ["Si", 0.0, 0.1667, 0.1113], ["C", 0.1667, 0.6667, 0.1252], ["C", 0.3333, 0.0, 0.1252], ["C", 0.1667, 0.1667, 0.1252], ["C", 0.3333, 0.5, 0.1252], ["C", 0.5, 0.8333, 0.1252], ["C", 0.5, 0.3333, 0.1252], ["C", 0.6667, 0.6667, 0.1252], ["C", 0.8333, 0.0, 0.1252], ["C", 0.6667, 0.1667, 0.1252], ["C", 0.8333, 0.5, 0.1252], ["C", 0.0, 0.8333, 0.1252], ["C", 0.0, 0.3333, 0.1252], ["Si", 0.1667, 0.6667, 0.1669], ["Si", 0.3333, 0.0, 0.1669], ["Si", 0.1667, 0.1667, 0.1669], ["Si", 0.3333, 0.5, 0.1669], ["Si", 0.5, 0.8333, 0.1669], ["Si", 0.5, 0.3333, 0.1669], ["Si", 0.6667, 0.6667, 0.1669], ["Si", 0.8333, 0.0, 0.1669], ["Si", 0.6667, 0.1667, 0.1669], ["Si", 0.8333, 0.5, 0.1669], ["Si", 0.0, 0.8333, 0.1669], ["Si", 0.0, 0.3333, 0.1669], ["C", 1.0, 0.5, 0.1807], ["C", 0.1667, 0.8333, 0.1807], ["C", 0.0, 0.0, 0.1807], ["C", 0.1667, 0.3333, 0.1807], ["C", 0.3333, 0.6667, 0.1807], ["C", 0.3333, 0.1667, 0.1807], ["C", 0.5, 0.5, 0.1807], ["C", 0.6667, 0.8333, 0.1807], ["C", 0.5, 1.0, 0.1807], ["C", 0.6667, 0.3333, 0.1807], ["C", 0.8333, 0.6667, 0.1807], ["C", 0.8333, 0.1667, 0.1807], ["Si", 1.0, 0.5, 0.2225], ["Si", 0.1667, 0.8333, 0.2225], ["Si", 0.0, 0.0, 0.2225], ["Si", 0.1667, 0.3333, 0.2225], ["Si", 0.3333, 0.6667, 0.2225], ["Si", 0.3333, 0.1667, 0.2225], ["Si", 0.5, 0.5, 0.2225], ["Si", 0.6667, 0.8333, 0.2225], ["Si", 0.5, 1.0, 0.2225], ["Si", 0.6667, 0.3333, 0.2225], ["Si", 0.8333, 0.6667, 0.2225], ["Si", 0.8333, 0.1667, 0.2225], ["C", 0.1667, 0.6667, 0.2365], ["C", 0.3333, 0.0, 0.2365], ["C", 0.1667, 0.1667, 0.2365], ["C", 0.3333, 0.5, 0.2365], ["C", 0.5, 0.8333, 0.2365], ["C", 0.5, 0.3333, 0.2365], ["C", 0.6667, 0.6667, 0.2365], ["C", 0.8333, 0.0, 0.2365], ["C", 0.6667, 0.1667, 0.2365], ["C", 0.8333, 0.5, 0.2365], ["C", 0.0, 0.8333, 0.2365], ["C", 0.0, 0.3333, 0.2365], ["H", 0.1667, 0.6667, 0.2601], ["H", 0.3333, 0.0, 0.2601], ["H", 0.1667, 0.1667, 0.2601], ["H", 0.3333, 0.5, 0.2601], ["H", 0.5, 0.8333, 0.2601], ["H", 0.5, 0.3333, 0.2601], ["H", 0.6667, 0.6667, 0.2601], ["H", 0.8333, 0.0, 0.2601], ["H", 0.6667, 0.1667, 0.2601], ["H", 0.8333, 0.5, 0.2601], ["H", 0.0, 0.8333, 0.2601], ["H", 0.0, 0.3333, 0.2601], ["O", 0.4596, 0.6973, 0.8537], ["Tb", 0.5443, 0.3038, 0.8632], ["Tb", 0.1748, 0.3129, 0.8704], ["O", 0.9047, 0.5799, 0.9104], ["Tb", 0.0931, 0.4455, 0.9336], ["O", 0.8254, 0.6617, 0.966], ["O", 0.4915, 0.49, 0.9627], ["Tb", 0.3094, 0.9752, 0.7303], ["O", 0.6484, 0.8154, 0.6416], ["O", 0.5326, 0.0411, 0.7118], ["O", 0.3897, 0.299, 0.7784], ["O", 0.3468, 0.1685, 0.7059], ["B", 0.2619, 0.3144, 0.7741], ["Tb", 0.0189, 0.3685, 0.67], ["Tb", 0.0884, 0.9475, 0.8705], ["O", 0.6025, 0.8604, 0.7028], ["O", 0.6889, 0.3277, 0.7717], ["Tb", 0.2998, 0.1066, 0.8089], ["O", 0.7953, 0.4377, 0.8675], ["O", 0.173, 0.3255, 0.6429], ["O", 0.7998, 0.0495, 0.7658], ["O", 0.9982, 0.984, 0.9629], ["Tb", 0.5105, 0.6329, 0.8053], ["Tb", 0.3127, 0.284, 0.9327], ["O", 0.2349, 0.523, 0.6929], ["O", 0.2021, 0.5407, 0.8507], ["O", 0.9117, 0.9067, 0.7082], ["Tb", 0.0036, 0.1971, 0.7423], ["O", 0.5103, 0.009, 0.6428], ["O", 0.3546, 0.7986, 0.7127], ["O", 0.8717, 0.6964, 0.7328], ["Tb", 0.6024, 0.1468, 0.9334], ["O", 0.7214, 0.0425, 0.8314], ["O", 0.3106, 0.7278, 0.8887], ["O", 0.1011, 0.845, 0.7083], ["Tb", 0.7295, 0.5328, 0.6722], ["O", 0.9619, 0.2667, 0.8996], ["O", 0.0025, 0.5328, 0.9648], ["O", 0.5109, 0.2889, 0.9122], ["O", 0.9952, 0.1789, 0.6947], ["B", 0.2535, 0.8228, 0.8851], ["O", 0.8288, 0.3177, 0.811], ["O", 0.514, 0.1392, 0.8278], ["O", 0.6421, 0.5783, 0.8361], ["O", 0.0791, 0.9292, 0.8153], ["O", 0.4725, 0.8441, 0.8021], ["Tb", 0.6828, 0.5009, 0.9336], ["B", 0.3213, 0.6476, 0.8638], ["O", 0.3073, 0.6424, 0.9629], ["Tb", 0.6365, 0.0962, 0.7908], ["O", 0.586, 0.5914, 0.9065], ["Tb", 0.0855, 0.4608, 0.8054], ["Tb", 0.7087, 0.7842, 0.7411], ["O", 0.2811, 0.4625, 0.9088], ["O", 0.1743, 0.8555, 0.641], ["O", 0.3497, 0.1741, 0.642], ["Tb", 0.9175, 0.034, 0.8094], ["Tb", 0.8319, 0.2477, 0.86], ["O", 0.4793, 0.9772, 0.9633], ["Tb", 0.8108, 0.9826, 0.6695], ["B", 0.3546, 0.8283, 0.7866], ["O", 0.1275, 0.1748, 0.7811], ["Tb", 0.4625, 0.6373, 0.6705], ["O", 0.4954, 0.6207, 0.7558], ["Tb", 0.864, 0.4804, 0.7363], ["B", 0.8885, 0.5721, 0.8801], ["O", 0.1531, 0.3181, 0.963], ["Tb", 0.1762, 0.1502, 0.6709], ["Tb", 0.4858, 0.3856, 0.7326], ["O", 0.6637, 0.8283, 0.9621], ["O", 0.6571, 0.3597, 0.7089], ["Tb", 0.1623, 0.7039, 0.6718], ["O", 0.6754, 0.3461, 0.6422], ["O", 0.8405, 0.1729, 0.6433], ["O", 0.6172, 0.1445, 0.8834], ["O", 0.2807, 0.8947, 0.8589], ["O", 0.897, 0.543, 0.7897], ["O", 0.0202, 0.2566, 0.8335], ["Tb", 0.8839, 0.0359, 0.926], ["O", 0.9552, 0.6915, 0.8624], ["O", 0.2717, 0.4399, 0.7911], ["Tb", 0.016, 0.7996, 0.9391], ["O", 0.125, 0.1319, 0.9028], ["O", 0.3687, 0.9632, 0.7769], ["O", 0.5908, 0.5831, 0.7034], ["O", 0.326, 0.144, 0.9649], ["Tb", 0.8746, 0.7087, 0.8169], ["Tb", 0.6987, 0.7535, 0.8739], ["O", 0.0251, 0.4083, 0.7538], ["O", 0.2523, 0.3423, 0.7414], ["O", 0.9963, 0.0052, 0.6424], ["O", 0.8515, 0.6895, 0.6408], ["O", 0.3029, 0.2127, 0.8516], ["O", 0.818, 0.161, 0.9602], ["O", 0.7493, 0.7832, 0.7897], ["O", 0.6474, 0.9027, 0.9005], ["O", 0.8853, 0.9087, 0.8493], ["O", 0.8997, 0.848, 0.9073], ["B", 0.9637, 0.8158, 0.7158], ["O", 0.2402, 0.6988, 0.7786], ["Tb", 0.2716, 0.5637, 0.7407], ["Tb", 0.5223, 0.1733, 0.6716], ["Tb", 0.5195, 0.9485, 0.8566], ["O", 0.1915, 0.8542, 0.9075], ["O", 0.52, 0.5054, 0.6429], ["O", 0.3249, 0.6811, 0.6412], ["Tb", 0.4859, 0.6985, 0.9305], ["B", 0.7968, 0.3975, 0.7921], ["B", 0.5017, 0.9009, 0.7085], ["O", 0.0205, 0.5248, 0.6393], ["O", 0.9575, 0.5257, 0.6937], ["O", 0.6666, 0.3277, 0.9644]]}, "definitions": "The barrier for holes is the channel's valence edge less the insulator's, and that for electrons is the insulator's conduction edge less the channel's. By our own rule, the glass's valence edge passes over one filled level for every 20 anions, which in oxides usually puts it 0.2 to 0.7 eV under the highest, and with nitrogen can put it further. Its conduction edge passes over up to as many empty levels that are spread over fewer than ten atoms.", "run_times": ["r²SCAN and HSE06 on the channel's crystal in our DFT code (8 atoms): 8 s on 16 vCPUs (Intel Xeon).", "melt, quench and vibrations of the glass with PET-MAD, 6 runs (100 atoms): 1,141 to 2,041 s each on 4 vCPUs (AMD EPYC, Intel Xeon).", "r²SCAN relaxation of the glass in our DFT code, 6 runs (100 atoms): 145 to 652 s each on 16 vCPUs (AMD EPYC).", "levels of the glass in our DFT code, once with HSE06 and twice with dielectric-dependent PBE0, 6 runs (100 atoms): 186 to 471 s each on 16 vCPUs (AMD EPYC, Intel Xeon).", "melt and quench of the insulator on the channel with PET-MAD, 10 runs (280 atoms): 829 to 5,136 s each on 16 vCPUs (AMD EPYC, Intel Xeon).", "r²SCAN relaxation of the stack in our DFT code, 10 runs (376 atoms): 219 to 445 s each on 16 vCPUs (AMD EPYC)."]}